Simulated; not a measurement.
{"formula": "GdFeO3", "space_group": "Pnma", "property": "dielectric response", "method": {"name": "r²SCAN+U (U = 2.5 eV on Fe) finite displacements for the vibrations and the Born charges, by forces and Berry phases, and HSE06 perturbation theory for the electronic permittivity, at 0 K, in its magnetic order and averaged over that order's domains", "program": "dft", "known_error": "In our tests of this method on magnetic insulators in which HSE06 gave a value, most of them with a U, the electronic permittivity was typically 5% from the measured one (12 crystals, whose mean errors reached 10%), and the static one typically 7% (15, many measured at room temperature, whose mean errors reached 21%)."}, "notes": ["Perturbation theory here doesn't take r²SCAN with spin, so the electronic permittivity is HSE06's, on the same structure.", "The indices and the reflectance, at normal incidence, hold well below the gap and above the vibrations, and the polarisability is by Clausius and Mossotti's relation. A single permittivity is a mean over directions, and the single index and the reflectance follow from the mean electronic permittivity. The principal indices are listed lowest first, and the birefringence is their spread.", "Tensors have x along a and y in the plane of a and b, and a Born tensor is that of the atom at its site's listed position, with a row for each direction of the field. An element's sites are numbered in the structure's order.", "The listed frequencies are harmonic, at Γ and transverse, with each degenerate set given once. Stability away from Γ wasn't calculated.", "The remaining notes are on the crystal's structure and ground state.", "In our tests on oxides, the gap in r²SCAN with a U missed measured ones by 0.5 eV on average, and was about as often too wide as too narrow.", "r²SCAN+U can choose the wrong magnetic order, or give one to a crystal that really has none."], "caution": "The crystal's structure or ground state is in some doubt; see the notes after the results.", "values": {"static_permittivity": 25.6, "electronic_permittivity": 5.12, "ionic_permittivity": 20.4, "refractive_index": 2.26, "principal_refractive_indices": [2.241, 2.266, 2.282], "birefringence": 0.041, "reflectance_below_the_gap": 0.15, "electronic_polarisability_Å3_per_formula_unit": 7.97, "static_permittivity_tensor": [[24.2, 0, 0], [0, 25.7, 0], [0, 0, 26.8]], "electronic_permittivity_tensor": [[5.21, 0, 0], [0, 5.02, 0], [0, 0, 5.13]], "born_charges_e": [{"site": "Gd", "mean": 3.99, "tensor": [[4.07, 0, 0.17], [0, 3.76, 0], [0.28, 0, 4.14]]}, {"site": "Fe", "mean": 3.99, "tensor": [[4.07, -0.14, 0], [-0.12, 3.97, -0.07], [0.22, 0.23, 3.93]]}, {"site": "O1", "mean": -2.67, "tensor": [[-2.19, 0, -0.41], [0, -3.22, 0], [-0.32, 0, -2.62]]}, {"site": "O2", "mean": -2.65, "tensor": [[-2.98, 0.17, 0.45], [0.19, -2.25, -0.04], [0.44, -0.08, -2.73]]}], "infrared_active_frequencies_cm-1": [102, 111, 159, 166, 172, 189, 239, 253, 268, 281, 291, 305, 305, 324, 333, 340, 346, 385, 416, 486, 490, 514, 527, 529, 543], "permittivity_that_each_adds": [0.06, 0.1, 2.81, 0.31, 2.33, 0.48, 2.1, 2.69, 1.76, 0.73, 0.59, 0.12, 2.64, 0.02, 0.0, 1.67, 0.39, 0.87, 0.27, 0.01, 0.01, 0.17, 0.21, 0.0, 0.09], "other_optical_frequencies_cm-1": [83, 108, 109, 126, 136, 147, 157, 163, 201, 240, 245, 248, 288, 306, 315, 325, 347, 348, 349, 394, 413, 421, 421, 454, 468, 474, 487, 516, 527, 600, 621, 649], "highest_polar_longitudinal_frequency_cm-1": 651}, "measured": ["Measured: highest zone-centre phonon 640.5 cm⁻¹ (powder, 80 K, Raman)."], "structure": {"cell": {"a": 5.619, "b": 7.684, "c": 5.347}, "sites": [["Gd", "4c", 0.0638, 0.25, 0.4831], ["Fe", "4a", 0, 0, 0], ["O", "4c", 0.4653, 0.25, 0.6039], ["O", "8d", 0.1987, 0.554, 0.6967]], "relaxed_in": "r²SCAN+U (U = 2.5 eV on Fe)", "starting_structure": "a measured one from the Crystallography Open Database"}, "ground_state": {"method": "r²SCAN+U", "program": "dft", "energy_above_hull_meV_per_atom": 0, "magnetic_order": "antiferromagnetic", "kind_of_order_is_decided_in_this_method": false}, "notes_on_the_results": {"notes": ["Of the 20.4 that the ions add to the mean permittivity, 2.81 comes from the vibration at 159 cm⁻¹ (kinetic energy 42% O, 34% Gd and 24% Fe), 2.69 from that at 253 cm⁻¹ (66% Fe and 31% O) and 2.64 from that at 305 cm⁻¹ (61% Fe and 36% O). The lowest vibration that adds 0.1 or more is at 111 cm⁻¹ (80% Gd and 17% Fe), and adds 0.10. The polar vibrations' mean frequency, weighted by what each adds and taken over inverse squares, is 226 cm⁻¹.", "The lowest optical vibration's kinetic energy is 85% Gd, and the highest one's 100% O.", "The structure's symmetry forbids piezoelectricity.", "For comparison, the crystal was relaxed again and calculated wholly in PBEsol, with a U of 3.5 eV on Fe. Its volume there is 1.4% smaller. Its gap on the k-mesh is then 2.03 eV. That gives a mean electronic permittivity of 6.76 and a static one of 29.6, with the lowest vibration at 78 cm⁻¹. That relaxation, and any run in PBEsol with phonons or Berry phases, count in this record's times, but not in its values.", "The remaining notes are on the crystal's structure and ground state.", "Learned potentials relaxed some other structures of this formula and put them higher, and DFT didn't calculate them, so one may still be lower.", "The magnetic order is undecided, since the lowest states are too close to rank with confidence."]}, "run_times": {"this_property": ["r²SCAN+U finite-difference Γ-point phonons with their ground state (20 atoms, 72 k-points, spin-polarised): 11 min on 16 vCPUs (AMD EPYC).", "r²SCAN+U single point with Berry-phase polarisation, 31 runs (20 atoms, 120 k-points, spin-polarised): 21 s to 2.3 min each on 16 vCPUs, summing to 27 min.", "HSE06 single point (20 atoms, 24 k-points, spin-polarised): 91 s on 16 vCPUs (Intel Xeon).", "HSE06 DFPT permittivity and Born charges with their ground state (20 atoms, 24 k-points, further k-points of its own for the field's response, spin-polarised): 6.1 min on 32 vCPUs (Intel Xeon).", "PBEsol+U single point (20 atoms, 36 k-points, spin-polarised): 25 s on 4 vCPUs (AMD EPYC).", "PBEsol+U single point (20 atoms, 180 k-points, spin-polarised): 21 s on 16 vCPUs (AMD EPYC).", "PBEsol+U relaxation (20 atoms, 36 k-points, spin-polarised, 6 steps): 14 s on 16 vCPUs (AMD EPYC).", "PBEsol+U single point with band energies, 2 runs (20 atoms, 180 k-points, spin-polarised): 23 s (bands at 5 k-points) and 48 s (bands at 102 k-points) on 16 vCPUs (AMD EPYC).", "PBEsol+U DFPT Γ-point phonons, permittivity and Born charges with their ground state (20 atoms, 72 k-points, further k-points of its own for the field's response, spin-polarised): 2.0 min on 16 vCPUs (AMD EPYC).", "Together these used 15 vCPU-hours."]}}